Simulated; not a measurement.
{"formula": "Y6WO12", "space_group": "R-3", "property": "phonon spectrum", "method": {"name": "harmonic phonons by finite displacements in r²SCAN", "program": "The DFT code for the forces and phonopy 4.13 for the interpolation, with our own scripts for the force constants and sums", "known_error": "In our tests of r²SCAN on insulators without moments, the highest optical frequency at Γ, without any longitudinal shift, was typically 1.3% from the measured one (91 crystals) and the entropy at 298 K 1.2% (62), with nine in ten within about 6 and 4%, but one soft polar mode was 30% too low."}, "notes": ["The force constants are from frozen waves at 4 distinct wavevectors, on a superlattice that is at least 12 Å across.", "The LO–TO splitting is from Born charges and ε∞ found by perturbation theory with r²SCAN.", "The sums over the modes are given whether or not the crystal survives to each temperature, and leave out anharmonicity and thermal expansion.", "An instability between the calculated wavevectors could be missed, as could a weak one to a uniform strain.", "The Debye temperature is that of a Debye spectrum with the same mean frequency, and can lie far from the usual one, which rests on the sound waves.", "The dispersion's lines are in the reciprocal axes of the conventional cell, and run from Γ up to the wave that doubles the primitive cell. A point with * is interpolated, which is least sure for the lowest branches, and can make a real mode imaginary. At ζ = 0 the longitudinal modes have their shift for that direction.", "Wavevectors q are in the reciprocal axes of the conventional cell. After ≡ comes the shortest equivalent one.", "The values leave out spin–orbit coupling.", "The remaining notes are on the crystal's structure and ground state.", "In a wide-gap oxide of Ti, V, Nb, Ta, Mo or W, the gap in r²SCAN is typically 0 to 15% below the measured edge of absorption, by our tests."], "structure": {"cell": {"a": 9.762, "c": 9.324}, "sites": [["Y", "18f", 0.0419, 0.2545, 0.6439], ["W", "3a", 0, 0, 0], ["O", "18f", 0.0318, 0.2234, 0.4002], ["O", "18f", 0.0374, 0.1824, 0.8878]], "relaxed_in": "r²SCAN", "starting_structure": "a measured one from the Crystallography Open Database"}, "values": {"has_imaginary_modes": false, "highest_frequency_cm-1": 799, "optical_frequencies_at_gamma_cm-1": [113, 113, 124, 124, 124, 149, 155, 155, 163, 165, 165, 169, 206, 213, 213, 213, 213, 249, 250, 250, 265, 268, 289, 289, 321, 327, 327, 343, 343, 353, 360, 360, 389, 391, 391, 399, 419, 427, 427, 442, 442, 463, 490, 535, 542, 542, 575, 579, 579, 584, 584, 654, 654, 797], "frequencies_at_zone_boundary_cm-1": {"q = (0, 1/2, 1)": [72, 88, 100, 108, 114, 124, 129, 131, 134, 139, 151, 160, 161, 173, 179, 191, 197, 210, 221, 228, 240, 243, 252, 254, 279, 281, 309, 325, 329, 332, 335, 339, 351, 357, 372, 389, 396, 404, 412, 427, 435, 448, 455, 461, 477, 514, 538, 542, 550, 555, 588, 620, 624, 627, 641, 692, 795], "q = (1/2, 0, 1/2)": [78, 89, 91, 92, 106, 112, 123, 129, 137, 144, 150, 156, 156, 181, 184, 188, 205, 213, 222, 238, 240, 252, 258, 262, 265, 284, 300, 313, 334, 335, 339, 342, 344, 361, 370, 393, 403, 404, 412, 427, 441, 443, 449, 458, 498, 500, 534, 545, 547, 558, 588, 591, 625, 627, 659, 684, 796], "q = (0, 0, 3/2) ≡ (0, 1, 1/2)": [87, 87, 97, 116, 122, 122, 127, 134, 134, 152, 152, 159, 159, 166, 170, 170, 201, 201, 205, 219, 248, 256, 256, 260, 276, 276, 306, 319, 319, 326, 326, 344, 357, 367, 367, 390, 391, 422, 422, 429, 429, 434, 451, 451, 501, 529, 529, 551, 551, 555, 556, 605, 651, 651, 663, 663, 794]}, "dispersion_cm-1": {"(ζ, 0, 0)": {"ζ = 0": [0, 0, 0, 113, 113, 124, 124, 132, 149, 155, 163, 165, 165, 169, 183, 206, 213, 213, 213, 232, 249, 250, 250, 265, 268, 289, 289, 321, 327, 343, 343, 353, 354, 360, 389, 391, 391, 391, 399, 419, 427, 442, 442, 463, 490, 521, 535, 542, 564, 575, 579, 579, 584, 654, 654, 698, 797], "ζ = 3/4*": [83, 86, 100, 105, 111, 118, 122, 131, 139, 142, 149, 159, 166, 173, 184, 192, 204, 209, 214, 218, 227, 247, 252, 266, 284, 299, 308, 318, 324, 330, 332, 338, 351, 356, 366, 386, 405, 409, 417, 426, 434, 442, 451, 464, 470, 525, 527, 549, 553, 557, 585, 604, 620, 636, 656, 685, 796], "ζ = 3/2": [72, 88, 100, 108, 114, 124, 129, 131, 134, 139, 151, 160, 161, 173, 179, 191, 197, 210, 221, 228, 240, 243, 252, 254, 279, 281, 309, 325, 329, 332, 335, 339, 351, 357, 372, 389, 396, 404, 412, 427, 435, 448, 455, 461, 477, 514, 538, 542, 550, 555, 588, 620, 624, 627, 641, 692, 795]}, "(ζ, ζ, 0)": {"ζ = 0": [0, 0, 0, 113, 113, 124, 124, 132, 149, 155, 163, 165, 165, 169, 183, 206, 213, 213, 213, 232, 249, 250, 250, 265, 268, 289, 289, 321, 327, 343, 343, 353, 354, 360, 389, 391, 391, 391, 399, 419, 427, 442, 442, 463, 490, 521, 535, 542, 564, 575, 579, 579, 584, 654, 654, 698, 797], "ζ = 1/3*": [61, 75, 103, 110, 115, 124, 125, 130, 134, 142, 148, 156, 165, 172, 178, 195, 205, 212, 214, 229, 245, 247, 250, 265, 273, 279, 307, 318, 328, 332, 340, 341, 347, 357, 377, 387, 400, 405, 413, 430, 431, 444, 451, 461, 484, 510, 533, 542, 551, 562, 586, 607, 613, 640, 645, 693, 798], "ζ = 1/2": [72, 88, 100, 108, 114, 124, 129, 131, 134, 139, 151, 160, 161, 173, 179, 191, 197, 210, 221, 228, 240, 243, 252, 254, 279, 281, 309, 325, 329, 332, 335, 339, 351, 357, 372, 389, 396, 404, 412, 427, 435, 448, 455, 461, 477, 514, 538, 542, 550, 555, 588, 620, 624, 627, 641, 692, 795]}, "(0, 0, ζ)": {"ζ = 0": [0, 0, 0, 113, 113, 124, 124, 125, 149, 155, 155, 164, 165, 165, 169, 206, 213, 213, 213, 213, 250, 250, 250, 268, 278, 289, 289, 327, 327, 343, 343, 353, 360, 360, 386, 391, 391, 397, 419, 427, 427, 442, 442, 463, 471, 535, 542, 542, 548, 579, 579, 584, 584, 654, 654, 669, 797], "ζ = 3/4*": [85, 85, 93, 110, 110, 114, 120, 120, 143, 143, 152, 162, 162, 176, 180, 200, 202, 202, 219, 219, 232, 249, 249, 265, 295, 295, 308, 323, 323, 335, 338, 338, 353, 353, 358, 392, 406, 406, 425, 425, 435, 439, 456, 458, 458, 533, 533, 544, 558, 558, 570, 616, 616, 624, 669, 669, 794], "ζ = 3/2": [87, 87, 97, 116, 122, 122, 127, 134, 134, 152, 152, 159, 159, 166, 170, 170, 201, 201, 205, 219, 248, 256, 256, 260, 276, 276, 306, 319, 319, 326, 326, 344, 357, 367, 367, 390, 391, 422, 422, 429, 429, 434, 451, 451, 501, 529, 529, 551, 551, 555, 556, 605, 651, 651, 663, 663, 794]}}, "density_of_states": {"bin_width_cm-1": 40, "percent_of_modes": [0, 2, 8, 11, 7, 8, 7, 5, 10, 6, 8, 6, 2, 6, 4, 4, 3, 1, 0, 2]}, "mean_frequency_cm-1": 336, "mean_frequency_by_element_cm-1": {"Y": 192, "W": 183, "O": 422}, "debye_temperature_of_the_mean_frequency_K": 645, "widest_gap_cm-1": 95, "branch_groups": [{"branches": 56, "range_cm-1": [0, 698], "kinetic_energy_percent": {"O": 63, "Y": 32}}, {"branches": 1, "range_cm-1": [793, 799], "kinetic_energy_percent": {"O": 100}}], "zero_point_energy_meV_per_atom": 62.6, "vibrational_free_energy_meV_per_atom": {"50 K": 62, "100 K": 61, "200 K": 52, "298 K": 35, "600 K": -54, "1000 K": -227}, "vibrational_entropy_J_per_K_mol_atoms": {"50 K": 1.1, "100 K": 4.7, "200 K": 12.9, "298 K": 20.0, "600 K": 35.3, "1000 K": 47.5}, "isochoric_heat_capacity_J_per_K_mol_atoms": {"50 K": 2.8, "100 K": 8.1, "200 K": 15.8, "298 K": 19.6, "600 K": 23.3, "1000 K": 24.3}, "isochoric_specific_heat_at_298_K_J_per_g_K": 0.41, "mean_on_site_force_constant_N_per_m": {"Y": 241, "W": 542, "O": 191}, "rms_displacement_along_one_axis_at_298_K_Å": {"Y": 0.067, "W": 0.056, "O": 0.079}, "rms_displacement_along_one_axis_at_0_K_Å": {"Y": 0.035, "W": 0.026, "O": 0.055}, "rms_displacement_by_axis_at_298_K_Å": {"Y": {"c": 0.065, "perpendicular to c": 0.068}, "W": {"c": 0.056, "perpendicular to c": 0.055}, "O": {"c": 0.077, "perpendicular to c": 0.08}}}, "measured": ["Measured: standard entropy 383 J/(mol K)."], "ground_state": {"method": "r²SCAN", "program": "dft", "energy_above_hull_meV_per_atom": 0, "magnetic_order": "none"}, "notes_on_the_results": {"notes": ["The optical frequencies at Γ are without the shift of the longitudinal modes, which takes none above the highest.", "The zone's boundary is listed only where a wave doubles the cell. The softest mode there has 77% of its kinetic energy on Y and 23% on O, and moves the atoms mostly perpendicular to c."]}, "run_times": {"this_property": ["r²SCAN single point (19 atoms, 4×4×4 k-mesh): 18 s on 4 vCPUs (AMD EPYC).", "r²SCAN single point, 91 runs: from 10 s (19 atoms, 4×4×4 k-mesh) to 31 s (38 atoms, 32 k-points) on 16 vCPUs (AMD EPYC), summing to 30 min.", "r²SCAN DFPT permittivity and Born charges with their ground state (19 atoms, 54 k-points, further k-points of its own for the field's response): 11 s on 16 vCPUs (AMD EPYC).", "phonopy, phonon spectrum and thermal properties from given force constants (19 atoms): 5 s on 4 vCPUs (AMD EPYC).", "phonopy, phonon density of states from given force constants (19 atoms): 3 s on 4 vCPUs (AMD EPYC).", "phonopy, phonon dispersion from given force constants (19 atoms): 3 s on 4 vCPUs (AMD EPYC).", "Together these used 8.0 vCPU-hours."]}}